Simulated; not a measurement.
{"material": "amorphous AlBO₃ on InAs", "family": "amorphous insulators on silicon, germanium and other cubic channels", "design": {"channel": "InAs", "host": "B", "guest": "Al", "share": 0.5, "nitrogen": 0}, "what": "one periodic stack of amorphous AlBO₃ and InAs(001), with two interfaces", "formula": "Al38In48As40B38O126", "method": "A stack is periodic, with two abrupt interfaces on InAs(001), and has no native oxide, interlayer, hydrogen or fixed charge. Both of the channel's faces end in In. The insulator has just enough extra anions to take the electrons of the faces' cut bonds. The insulator was melted and quenched between the faces by the learned potential PET-MAD, with every mass set to 25 u, under restraints that keep the channel whole, its back bonds free of anions, the anions apart and the film unpolarised. Then r²SCAN relaxed it for up to about eight steps at one k-point, with the channel's inner planes held, and lined up the two sides by the potentials at their atoms. The insulator's edges are medians over 6 cells of the glass alone, which PET-MAD quenched and r²SCAN relaxed. They are from PBE0 with 1/ε∞ of exact exchange, in one snapshot of PET-MAD's zero-point and 300 K vibrations. The channel's edges are HSE06's at r²SCAN's lattice, with the valence edge raised as spin–orbit coupling raises r²SCAN's. The code is our DFT code, but for the channel's lattice and spin–orbit shift and the glass's ε∞, which are VASP's.", "check_against_measurements": {"summary": "This method failed its check, against internal photoemission from one group on 12 channels and photoemission from seven groups on silicon. Between channels, a change in the insulator's conduction edge over the channel's valence edge was 0.68 eV off (root mean square), where 0.5 was allowed and predicting no change gives 0.70. A change of insulator was 0.69 eV off for electrons, against 0.64, and 0.87 for holes, against 0.92. Without silica, both were about twice as far off as predicting no change. Against internal photoemission, the conduction edges of insulators other than silica lay 0.5 eV too low on silicon, on average, and 0.5 eV too high on germanium. Barriers for holes were 0.7 eV too high on average, and Al₂O₃'s and HfO₂'s on silicon 0.9 to 2.3 eV too high. Nine of the alloy channels weren't compared, SiGe among them. The channel's gap, which the barrier for electrons subtracts, is unchecked, as are the density, the permittivity and the bonds.", "properties": {}}, "caveats": ["The potential feels no long-range field, and it sets where the ions near the interface end up, and so the interface's dipole. Melting eight pairs again in r²SCAN moved their mean barriers by up to 0.7 eV, and the standard errors leave that out.", "A stack has a gap if r²SCAN gives it over 0.3 eV at its one k-point. The others are averaged in, and the mean is unsound if they are the majority.", "By our own rule, a cell is partly crystallised if its cations' strongest Bragg peak is over half a perfect crystal's. Glassy ones have 0.15 to 0.4 of it, and some lie between.", "The hybrid's gaps of these glasses can miss those of real films by about 2 eV either way. Silica's is 9.9 eV against a measured 8.9 (Afanas'ev and Stesmans, 2000)."], "against_photoemission": "This very pair wasn't compared. In the check's Al₂O₃ on InAs, the insulator's conduction edge over the channel's valence edge is 0.26 eV above one group's measured value, and the barrier for holes is 0.80 eV above what follows from that group's gap of the insulator. This design may miss by another amount.", "this_stack": {"electron_barrier_ev": 4.742, "hole_barrier_ev": 3.502, "r2scan_gap_at_one_k_point_ev": 1.106}, "mean_of_all_stacks": {"electron_barrier_ev": 4.861, "hole_barrier_ev": 3.383, "percent_with_a_gap": 100.0}, "partly_crystallised": false, "strongest_bragg_peak_of_the_cations": 0.109, "mean_atom_of_the_channel_faces": {"bonds_to_insulator_anions": 2.438, "bonds_to_insulator_cations": 0.312, "bonds_along_the_face": 0.0, "share_with_under_four_bonds": 0.125}, "largest_force_left_ev_angstrom": 0.105, "quench_ps": 13.8, "structure_from_learned_potential": {"lattice_angstrom": [[12.219, 0.0, 0.0], [0.0, 12.219, 0.0], [0.0, 0.0, 34.293]], "sites_fractional": [["In", 0.0037, 0.9927, 0.4341], ["In", 0.2422, 0.2476, 0.4241], ["In", 0.9891, 0.508, 0.4354], ["In", 0.2365, 0.6778, 0.4523], ["In", 0.5563, 0.0021, 0.4659], ["In", 0.7732, 0.2874, 0.447], ["In", 0.4649, 0.4837, 0.4552], ["In", 0.7702, 0.8013, 0.44], ["As", 0.1161, 0.3898, 0.3913], ["As", 0.385, 0.1087, 0.402], ["As", 0.14, 0.8545, 0.4013], ["As", 0.3847, 0.6205, 0.4004], ["As", 0.6198, 0.3841, 0.4058], ["As", 0.8773, 0.1391, 0.4024], ["As", 0.6197, 0.8973, 0.4005], ["As", 0.8621, 0.6381, 0.3969], ["In", 0.9982, 0.2498, 0.353], ["In", 0.2536, 0.9968, 0.3575], ["In", 0.0036, 0.751, 0.3556], ["In", 0.2573, 0.5079, 0.353], ["In", 0.4971, 0.2467, 0.3587], ["In", 0.754, 0.0089, 0.3556], ["In", 0.5044, 0.7576, 0.3566], ["In", 0.7446, 0.4989, 0.3566], ["As", 0.125, 0.125, 0.3118], ["As", 0.375, 0.375, 0.3118], ["As", 0.125, 0.625, 0.3118], ["As", 0.375, 0.875, 0.3118], ["As", 0.625, 0.125, 0.3118], ["As", 0.875, 0.375, 0.3118], ["As", 0.625, 0.625, 0.3118], ["As", 0.875, 0.875, 0.3118], ["In", 0.0, 0.0, 0.2672], ["In", 0.25, 0.25, 0.2672], ["In", 0.0, 0.5, 0.2672], ["In", 0.25, 0.75, 0.2672], ["In", 0.5, 0.0, 0.2672], ["In", 0.75, 0.25, 0.2672], ["In", 0.5, 0.5, 0.2672], ["In", 0.75, 0.75, 0.2672], ["As", 0.125, 0.375, 0.2227], ["As", 0.375, 0.125, 0.2227], ["As", 0.125, 0.875, 0.2227], ["As", 0.375, 0.625, 0.2227], ["As", 0.625, 0.375, 0.2227], ["As", 0.875, 0.125, 0.2227], ["As", 0.625, 0.875, 0.2227], ["As", 0.875, 0.625, 0.2227], ["In", 0.0, 0.25, 0.1782], ["In", 0.25, 0.0, 0.1782], ["In", 0.0, 0.75, 0.1782], ["In", 0.25, 0.5, 0.1782], ["In", 0.5, 0.25, 0.1782], ["In", 0.75, 0.0, 0.1782], ["In", 0.5, 0.75, 0.1782], ["In", 0.75, 0.5, 0.1782], ["As", 0.125, 0.125, 0.1336], ["As", 0.375, 0.375, 0.1336], ["As", 0.125, 0.625, 0.1336], ["As", 0.375, 0.875, 0.1336], ["As", 0.625, 0.125, 0.1336], ["As", 0.875, 0.375, 0.1336], ["As", 0.625, 0.625, 0.1336], ["As", 0.875, 0.875, 0.1336], ["In", 0.0075, 0.9975, 0.0901], ["In", 0.2478, 0.2512, 0.0892], ["In", 0.0003, 0.499, 0.091], ["In", 0.2511, 0.7525, 0.0903], ["In", 0.4993, 0.9982, 0.0913], ["In", 0.7481, 0.2552, 0.0896], ["In", 0.5071, 0.4922, 0.0883], ["In", 0.7531, 0.7463, 0.0903], ["As", 0.1186, 0.3774, 0.044], ["As", 0.3662, 0.1137, 0.0476], ["As", 0.1426, 0.888, 0.0459], ["As", 0.377, 0.6232, 0.0474], ["As", 0.6153, 0.3571, 0.0419], ["As", 0.891, 0.1377, 0.0467], ["As", 0.6167, 0.8618, 0.0485], ["As", 0.87, 0.6131, 0.046], ["In", 0.9772, 0.2835, 0.9962], ["In", 0.2955, 0.9792, 0.9905], ["In", 0.0183, 0.7379, 0.0175], ["In", 0.2318, 0.5216, 0.0052], ["In", 0.4965, 0.2009, 0.9968], ["In", 0.7318, 0.0197, 0.0247], ["In", 0.5, 0.7228, 0.9969], ["In", 0.7353, 0.4911, 0.001], ["O", 0.5862, 0.4252, 0.7896], ["O", 0.2522, 0.6348, 0.9172], ["O", 0.5859, 0.3164, 0.5694], ["O", 0.6404, 0.1119, 0.7795], ["O", 0.7806, 0.3164, 0.8857], ["Al", 0.0894, 0.2306, 0.6356], ["O", 0.1603, 0.4968, 0.5446], ["Al", 0.364, 0.8298, 0.7295], ["B", 0.3017, 0.2735, 0.6164], ["B", 0.1874, 0.2513, 0.5057], ["Al", 0.5858, 0.2373, 0.522], ["Al", 0.1729, 0.9715, 0.9151], ["B", 0.5535, 0.3931, 0.751], ["B", 0.9623, 0.8671, 0.9348], ["Al", 0.506, 0.6819, 0.7098], ["O", 0.9707, 0.6033, 0.8426], ["Al", 0.3741, 0.5555, 0.9214], ["B", 0.3971, 0.9162, 0.5765], ["O", 0.2558, 0.0606, 0.7912], ["O", 0.1114, 0.4522, 0.6911], ["O", 0.9114, 0.8758, 0.4629], ["O", 0.3541, 0.8054, 0.5675], ["O", 0.7129, 0.5031, 0.9368], ["Al", 0.0664, 0.601, 0.5239], ["O", 0.1586, 0.4402, 0.7777], ["O", 0.7635, 0.3426, 0.797], ["B", 0.247, 0.4131, 0.7557], ["O", 0.8109, 0.7162, 0.7531], ["O", 0.9152, 0.1434, 0.8698], ["Al", 0.7668, 0.3312, 0.6706], ["Al", 0.1983, 0.1724, 0.7606], ["O", 0.1175, 0.0302, 0.4767], ["O", 0.4496, 0.8741, 0.9746], ["O", 0.9991, 0.8114, 0.7082], ["Al", 0.4332, 0.566, 0.6275], ["B", 0.6933, 0.4275, 0.806], ["O", 0.5014, 0.452, 0.6099], ["Al", 0.4791, 0.3203, 0.8083], ["O", 0.1395, 0.2474, 0.4714], ["B", 0.7377, 0.8862, 0.6393], ["O", 0.3648, 0.6099, 0.5765], ["O", 0.2017, 0.0831, 0.9472], ["Al", 0.8197, 0.5448, 0.657], ["O", 0.4471, 0.318, 0.9588], ["O", 0.769, 0.2745, 0.6258], ["O", 0.3965, 0.9807, 0.5444], ["O", 0.6027, 0.9726, 0.9441], ["O", 0.0865, 0.6038, 0.4726], ["B", 0.6616, 0.0688, 0.948], ["O", 0.3447, 0.1193, 0.7381], ["O", 0.1148, 0.1198, 0.7251], ["O", 0.6874, 0.9102, 0.4915], ["Al", 0.0677, 0.9742, 0.6088], ["B", 0.7382, 0.6689, 0.514], ["O", 0.2574, 0.2672, 0.9606], ["O", 0.8785, 0.5859, 0.6152], ["O", 0.1456, 0.8655, 0.7921], ["Al", 0.5031, 0.8417, 0.6417], ["Al", 0.159, 0.7481, 0.9453], ["O", 0.068, 0.2212, 0.9521], ["B", 0.0892, 0.5573, 0.7003], ["B", 0.9073, 0.6962, 0.8487], ["O", 0.416, 0.9148, 0.4778], ["O", 0.5738, 0.1694, 0.6349], ["B", 0.9966, 0.5361, 0.8731], ["Al", 0.9245, 0.6985, 0.7236], ["B", 0.8434, 0.9145, 0.579], ["O", 0.7222, 0.2513, 0.5013], ["B", 0.2394, 0.6597, 0.6595], ["Al", 0.2821, 0.5781, 0.5362], ["B", 0.1395, 0.9445, 0.4979], ["O", 0.4692, 0.7146, 0.6155], ["Al", 0.1351, 0.8135, 0.6831], ["O", 0.175, 0.9162, 0.5857], ["O", 0.2466, 0.9097, 0.5092], ["O", 0.756, 0.2753, 0.7162], ["Al", 0.7781, 0.1723, 0.8818], ["Al", 0.8404, 0.3953, 0.8456], ["O", 0.1038, 0.2234, 0.7956], ["O", 0.2295, 0.8728, 0.9471], ["O", 0.8961, 0.7688, 0.8194], ["O", 0.1221, 0.2581, 0.5396], ["B", 0.0246, 0.1353, 0.7042], ["O", 0.3478, 0.3552, 0.4552], ["O", 0.0031, 0.5815, 0.7237], ["Al", 0.1533, 0.3742, 0.5711], ["O", 0.5174, 0.5727, 0.6739], ["O", 0.658, 0.6009, 0.4977], ["O", 0.4802, 0.3449, 0.5033], ["O", 0.35, 0.5812, 0.8217], ["B", 0.3371, 0.0326, 0.7636], ["Al", 0.6345, 0.6247, 0.9386], ["O", 0.6886, 0.1492, 0.556], ["O", 0.5233, 0.1383, 0.4938], ["O", 0.0471, 0.1202, 0.6043], ["O", 0.1459, 0.6579, 0.9862], ["O", 0.8789, 0.2088, 0.5437], ["O", 0.2622, 0.302, 0.7436], ["O", 0.4404, 0.9352, 0.6111], ["Al", 0.9839, 0.1749, 0.8218], ["O", 0.6954, 0.7386, 0.918], ["O", 0.074, 0.9304, 0.6581], ["O", 0.2176, 0.8345, 0.727], ["O", 0.2274, 0.232, 0.6424], ["O", 0.8529, 0.8496, 0.9311], ["O", 0.4013, 0.2253, 0.6124], ["O", 0.8742, 0.1556, 0.7857], ["O", 0.3129, 0.4553, 0.9552], ["O", 0.4497, 0.2551, 0.6782], ["B", 0.5961, 0.4957, 0.684], ["Al", 0.6635, 0.2186, 0.6], ["O", 0.8218, 0.8968, 0.6643], ["O", 0.8806, 0.4169, 0.4738], ["B", 0.3409, 0.3426, 0.9568], ["O", 0.943, 0.9249, 0.593], ["O", 0.8487, 0.9244, 0.8562], ["B", 0.3955, 0.7147, 0.5854], ["B", 0.7987, 0.7669, 0.9099], ["O", 0.7538, 0.4514, 0.527], ["Al", 0.8773, 0.617, 0.5677], ["O", 0.1445, 0.6464, 0.684], ["O", 0.0958, 0.7199, 0.8997], ["Al", 0.9444, 0.932, 0.6838], ["B", 0.8484, 0.8711, 0.8209], ["O", 0.7491, 0.9065, 0.5991], ["O", 0.5426, 0.2139, 0.8302], ["O", 0.9579, 0.3444, 0.7486], ["Al", 0.0512, 0.3568, 0.7882], ["Al", 0.9992, 0.2151, 0.5668], ["B", 0.7788, 0.1687, 0.5282], ["O", 0.8075, 0.9235, 0.7894], ["Al", 0.8177, 0.4151, 0.9224], ["O", 0.8604, 0.3802, 0.9698], ["O", 0.4056, 0.6964, 0.7467], ["B", 0.5516, 0.4217, 0.5768], ["O", 0.0193, 0.2371, 0.6809], ["O", 0.6484, 0.641, 0.9906], ["O", 0.8821, 0.4237, 0.6746], ["O", 0.9758, 0.7044, 0.5443], ["O", 0.6872, 0.4698, 0.6634], ["O", 0.1025, 0.5286, 0.8865], ["O", 0.6387, 0.8517, 0.6513], ["O", 0.7343, 0.1064, 0.9227], ["O", 0.2766, 0.3619, 0.5935], ["B", 0.498, 0.9666, 0.9593], ["B", 0.6229, 0.1498, 0.8161], ["Al", 0.7688, 0.0573, 0.7937], ["B", 0.1744, 0.1935, 0.9524], ["O", 0.2429, 0.7679, 0.6506], ["O", 0.3229, 0.4874, 0.7459], ["O", 0.7101, 0.1176, 0.8407], ["O", 0.0229, 0.8144, 0.9619], ["O", 0.0417, 0.3272, 0.6002], ["Al", 0.9562, 0.0045, 0.8696], ["O", 0.3446, 0.5757, 0.4909], ["O", 0.4531, 0.8073, 0.6891], ["Al", 0.3134, 0.6083, 0.7739], ["O", 0.9622, 0.3336, 0.828], ["B", 0.8565, 0.4573, 0.5102], ["B", 0.7671, 0.9657, 0.5104], ["O", 0.7296, 0.4902, 0.8347], ["O", 0.3084, 0.5788, 0.6517], ["Al", 0.1896, 0.8263, 0.5491], ["B", 0.1805, 0.7937, 0.766], ["O", 0.3, 0.2601, 0.5134], ["O", 0.4351, 0.059, 0.9619], ["O", 0.1908, 0.6909, 0.5323], ["O", 0.8349, 0.9012, 0.5372], ["B", 0.1526, 0.6257, 0.8969], ["B", 0.6614, 0.5159, 0.5257], ["Al", 0.8308, 0.2728, 0.7577], ["B", 0.3598, 0.9406, 0.5089], ["O", 0.2173, 0.97, 0.869], ["B", 0.7431, 0.6836, 0.7247], ["O", 0.3885, 0.9373, 0.761], ["O", 0.3684, 0.3866, 0.8239], ["O", 0.5832, 0.4464, 0.7197], ["B", 0.3726, 0.4891, 0.8418], ["O", 0.5743, 0.502, 0.5491], ["B", 0.3777, 0.3134, 0.4912], ["O", 0.6351, 0.6744, 0.7269], ["O", 0.9139, 0.4688, 0.8874], ["O", 0.1953, 0.6872, 0.772], ["O", 0.6513, 0.1234, 0.9843], ["O", 0.4046, 0.4892, 0.8797], ["B", 0.4753, 0.2133, 0.642], ["Al", 0.9948, 0.3748, 0.6998], ["O", 0.86, 0.7049, 0.8847], ["Al", 0.3859, 0.2475, 0.7209], ["O", 0.9409, 0.0657, 0.701], ["O", 0.7498, 0.6643, 0.5531], ["Al", 0.9312, 0.8133, 0.5102], ["O", 0.0414, 0.0383, 0.8298], ["O", 0.0702, 0.8702, 0.5159], ["O", 0.0188, 0.9492, 0.9128], ["O", 0.796, 0.0695, 0.5044], ["O", 0.9349, 0.5122, 0.5322], ["Al", 0.1708, 0.9749, 0.8221], ["O", 0.4818, 0.3077, 0.7552], ["O", 0.8074, 0.6525, 0.6908], ["O", 0.4871, 0.6276, 0.9407], ["O", 0.8151, 0.7184, 0.4916]]}, "structure_after_r2scan": {"lattice_angstrom": [[12.219, 0.0, 0.0], [0.0, 12.219, 0.0], [0.0, 0.0, 34.293]], "sites_fractional": [["In", 0.0032, 0.9842, 0.4343], ["In", 0.2379, 0.2387, 0.4245], ["In", 0.9866, 0.4978, 0.4349], ["In", 0.234, 0.6658, 0.4551], ["In", 0.5603, 0.991, 0.4675], ["In", 0.7707, 0.2791, 0.448], ["In", 0.4596, 0.4711, 0.4557], ["In", 0.7704, 0.7884, 0.4406], ["As", 0.1175, 0.3847, 0.3912], ["As", 0.3828, 0.1008, 0.4036], ["As", 0.1408, 0.8474, 0.4018], ["As", 0.3839, 0.6168, 0.4023], ["As", 0.6161, 0.377, 0.4068], ["As", 0.8776, 0.1341, 0.4033], ["As", 0.6225, 0.8923, 0.4011], ["As", 0.8614, 0.6305, 0.3968], ["In", 0.9959, 0.2467, 0.3534], ["In", 0.2503, 0.994, 0.358], ["In", 0.0015, 0.7489, 0.3561], ["In", 0.2567, 0.5075, 0.3537], ["In", 0.4916, 0.2404, 0.3596], ["In", 0.7535, 0.007, 0.3562], ["In", 0.5021, 0.7555, 0.3576], ["In", 0.7395, 0.4936, 0.3572], ["As", 0.125, 0.125, 0.3118], ["As", 0.375, 0.375, 0.3118], ["As", 0.125, 0.625, 0.3118], ["As", 0.375, 0.875, 0.3118], ["As", 0.625, 0.125, 0.3118], ["As", 0.875, 0.375, 0.3118], ["As", 0.625, 0.625, 0.3118], ["As", 0.875, 0.875, 0.3118], ["In", 0.0, 0.0, 0.2672], ["In", 0.25, 0.25, 0.2672], ["In", 0.0, 0.5, 0.2672], ["In", 0.25, 0.75, 0.2672], ["In", 0.5, 0.0, 0.2672], ["In", 0.75, 0.25, 0.2672], ["In", 0.5, 0.5, 0.2672], ["In", 0.75, 0.75, 0.2672], ["As", 0.125, 0.375, 0.2227], ["As", 0.375, 0.125, 0.2227], ["As", 0.125, 0.875, 0.2227], ["As", 0.375, 0.625, 0.2227], ["As", 0.625, 0.375, 0.2227], ["As", 0.875, 0.125, 0.2227], ["As", 0.625, 0.875, 0.2227], ["As", 0.875, 0.625, 0.2227], ["In", 0.0, 0.25, 0.1782], ["In", 0.25, 0.0, 0.1782], ["In", 0.0, 0.75, 0.1782], ["In", 0.25, 0.5, 0.1782], ["In", 0.5, 0.25, 0.1782], ["In", 0.75, 0.0, 0.1782], ["In", 0.5, 0.75, 0.1782], ["In", 0.75, 0.5, 0.1782], ["As", 0.125, 0.125, 0.1336], ["As", 0.375, 0.375, 0.1336], ["As", 0.125, 0.625, 0.1336], ["As", 0.375, 0.875, 0.1336], ["As", 0.625, 0.125, 0.1336], ["As", 0.875, 0.375, 0.1336], ["As", 0.625, 0.625, 0.1336], ["As", 0.875, 0.875, 0.1336], ["In", 0.0072, 0.9979, 0.0897], ["In", 0.2492, 0.2493, 0.0889], ["In", 0.9993, 0.5001, 0.0903], ["In", 0.2499, 0.7537, 0.0894], ["In", 0.4991, 0.9983, 0.0905], ["In", 0.7465, 0.2565, 0.0889], ["In", 0.5063, 0.4927, 0.0875], ["In", 0.7514, 0.7477, 0.0899], ["As", 0.1196, 0.3767, 0.0437], ["As", 0.3642, 0.1107, 0.0459], ["As", 0.142, 0.8896, 0.0436], ["As", 0.3782, 0.626, 0.0458], ["As", 0.6144, 0.358, 0.04], ["As", 0.8924, 0.1407, 0.046], ["As", 0.6158, 0.8616, 0.0465], ["As", 0.8684, 0.6145, 0.045], ["In", 0.9802, 0.284, 0.9949], ["In", 0.297, 0.9758, 0.9875], ["In", 0.0157, 0.7391, 0.0156], ["In", 0.2309, 0.5217, 0.0049], ["In", 0.4961, 0.1985, 0.9952], ["In", 0.7353, 0.0194, 0.0247], ["In", 0.5035, 0.7212, 0.9942], ["In", 0.738, 0.4918, 0.9991], ["O", 0.5872, 0.4078, 0.7899], ["O", 0.2508, 0.63, 0.9154], ["O", 0.5914, 0.3106, 0.5687], ["O", 0.6521, 0.0753, 0.7828], ["O", 0.789, 0.3094, 0.8861], ["Al", 0.0847, 0.2095, 0.635], ["O", 0.1508, 0.4851, 0.5453], ["Al", 0.3649, 0.8163, 0.7281], ["B", 0.2963, 0.2629, 0.615], ["B", 0.18, 0.2388, 0.5054], ["Al", 0.583, 0.2281, 0.5222], ["Al", 0.1768, 0.966, 0.9119], ["B", 0.5553, 0.3785, 0.7512], ["B", 0.9628, 0.857, 0.9282], ["Al", 0.5073, 0.666, 0.7109], ["O", 0.9769, 0.5964, 0.8376], ["Al", 0.3725, 0.5488, 0.9203], ["B", 0.4017, 0.8979, 0.5756], ["O", 0.2642, 0.0549, 0.7888], ["O", 0.1105, 0.432, 0.6901], ["O", 0.9088, 0.869, 0.4634], ["O", 0.3541, 0.7895, 0.5669], ["O", 0.7127, 0.4976, 0.9344], ["Al", 0.0614, 0.5905, 0.5237], ["O", 0.1592, 0.4321, 0.7762], ["O", 0.7655, 0.3277, 0.7959], ["B", 0.2482, 0.4037, 0.7548], ["O", 0.8121, 0.6737, 0.7584], ["O", 0.9213, 0.1333, 0.869], ["Al", 0.7678, 0.3103, 0.6696], ["Al", 0.2001, 0.1642, 0.7596], ["O", 0.1189, 0.021, 0.4769], ["O", 0.4496, 0.8707, 0.9708], ["O", 0.9956, 0.7877, 0.7103], ["Al", 0.4318, 0.5503, 0.6289], ["B", 0.6953, 0.4116, 0.8053], ["O", 0.5008, 0.4408, 0.6091], ["Al", 0.4806, 0.3006, 0.8078], ["O", 0.1322, 0.2394, 0.471], ["B", 0.7393, 0.8701, 0.6395], ["O", 0.3548, 0.5947, 0.5779], ["O", 0.2044, 0.08, 0.9429], ["Al", 0.8184, 0.5272, 0.658], ["O", 0.4412, 0.3128, 0.9572], ["O", 0.7776, 0.2555, 0.6243], ["O", 0.4024, 0.9629, 0.5435], ["O", 0.6055, 0.97, 0.9427], ["O", 0.0812, 0.5936, 0.4724], ["B", 0.6664, 0.0643, 0.9479], ["O", 0.3478, 0.1107, 0.7337], ["O", 0.1164, 0.1064, 0.7253], ["O", 0.6795, 0.8848, 0.4939], ["Al", 0.0643, 0.9524, 0.61], ["B", 0.7393, 0.6663, 0.5161], ["O", 0.2491, 0.2665, 0.9596], ["O", 0.8774, 0.5748, 0.6168], ["O", 0.1547, 0.859, 0.791], ["Al", 0.506, 0.8218, 0.6411], ["Al", 0.1548, 0.7425, 0.9434], ["O", 0.0636, 0.2091, 0.9515], ["B", 0.0887, 0.536, 0.7009], ["B", 0.916, 0.6916, 0.8397], ["O", 0.4143, 0.9079, 0.4757], ["O", 0.5734, 0.178, 0.6364], ["B", 0.9989, 0.5316, 0.8693], ["Al", 0.9234, 0.6731, 0.7267], ["B", 0.8426, 0.9031, 0.5794], ["O", 0.7218, 0.2421, 0.5025], ["B", 0.2375, 0.6401, 0.6605], ["Al", 0.2764, 0.5608, 0.537], ["B", 0.1408, 0.9345, 0.4978], ["O", 0.4674, 0.6964, 0.6151], ["Al", 0.1307, 0.791, 0.6839], ["O", 0.1735, 0.8995, 0.5861], ["O", 0.2476, 0.8992, 0.5093], ["O", 0.7593, 0.2552, 0.7154], ["Al", 0.7861, 0.1653, 0.8831], ["Al", 0.8434, 0.3854, 0.8446], ["O", 0.1083, 0.2171, 0.7947], ["O", 0.225, 0.8674, 0.9453], ["O", 0.9295, 0.7688, 0.8113], ["O", 0.1139, 0.2444, 0.5392], ["B", 0.0249, 0.1176, 0.7047], ["O", 0.3462, 0.3411, 0.4558], ["O", 0.0036, 0.5577, 0.725], ["Al", 0.1422, 0.3604, 0.5714], ["O", 0.5205, 0.5571, 0.6745], ["O", 0.6551, 0.6038, 0.4997], ["O", 0.4739, 0.331, 0.5055], ["O", 0.3521, 0.5656, 0.8215], ["B", 0.3415, 0.0253, 0.7597], ["Al", 0.6341, 0.6189, 0.9354], ["O", 0.6814, 0.1365, 0.5559], ["O", 0.5226, 0.1318, 0.4917], ["O", 0.0419, 0.0987, 0.6042], ["O", 0.1413, 0.6546, 0.9845], ["O", 0.8772, 0.1751, 0.5419], ["O", 0.2627, 0.2929, 0.7425], ["O", 0.4465, 0.9162, 0.61], ["Al", 0.9904, 0.1683, 0.8215], ["O", 0.6969, 0.7279, 0.9124], ["O", 0.0688, 0.9068, 0.6592], ["O", 0.2183, 0.8171, 0.7259], ["O", 0.2235, 0.2133, 0.6396], ["O", 0.8568, 0.8406, 0.9181], ["O", 0.3995, 0.2205, 0.6107], ["O", 0.8796, 0.1409, 0.787], ["O", 0.3096, 0.4526, 0.955], ["O", 0.4414, 0.2678, 0.6757], ["B", 0.5975, 0.4779, 0.6842], ["Al", 0.6649, 0.2105, 0.5997], ["O", 0.8226, 0.8785, 0.6647], ["O", 0.8775, 0.4106, 0.4738], ["B", 0.3353, 0.339, 0.9561], ["O", 0.9439, 0.8977, 0.5922], ["O", 0.8522, 0.9354, 0.8383], ["B", 0.3911, 0.6979, 0.5858], ["B", 0.796, 0.7569, 0.8999], ["O", 0.7472, 0.4479, 0.5249], ["Al", 0.8775, 0.6117, 0.5697], ["O", 0.1423, 0.6263, 0.6847], ["O", 0.0918, 0.7113, 0.8978], ["Al", 0.9419, 0.911, 0.6871], ["B", 0.8714, 0.8636, 0.8058], ["O", 0.7487, 0.9026, 0.5999], ["O", 0.5438, 0.191, 0.8268], ["O", 0.9578, 0.3271, 0.7481], ["Al", 0.0521, 0.3486, 0.7869], ["Al", 0.993, 0.1939, 0.5669], ["B", 0.7712, 0.1506, 0.5274], ["O", 0.8305, 0.9082, 0.7735], ["Al", 0.8213, 0.4138, 0.9211], ["O", 0.8674, 0.3851, 0.9683], ["O", 0.4055, 0.6849, 0.747], ["B", 0.5514, 0.4137, 0.576], ["O", 0.0171, 0.2179, 0.6806], ["O", 0.6519, 0.6414, 0.9868], ["O", 0.8816, 0.4053, 0.6737], ["O", 0.9773, 0.6961, 0.5454], ["O", 0.6865, 0.4496, 0.6625], ["O", 0.1045, 0.5221, 0.883], ["O", 0.642, 0.8267, 0.6498], ["O", 0.7463, 0.0971, 0.9242], ["O", 0.2671, 0.3523, 0.5932], ["B", 0.5, 0.9639, 0.957], ["B", 0.6302, 0.1275, 0.8166], ["Al", 0.7848, 0.031, 0.7978], ["B", 0.1716, 0.1877, 0.9507], ["O", 0.2373, 0.7472, 0.6501], ["O", 0.3251, 0.4773, 0.7453], ["O", 0.7165, 0.1121, 0.843], ["O", 0.0145, 0.8079, 0.9582], ["O", 0.0334, 0.3065, 0.6002], ["Al", 0.9597, 0.995, 0.8648], ["O", 0.3397, 0.5555, 0.4918], ["O", 0.4543, 0.7888, 0.6881], ["Al", 0.3141, 0.5965, 0.7744], ["O", 0.9658, 0.3262, 0.8274], ["B", 0.8515, 0.4527, 0.5099], ["B", 0.7569, 0.9483, 0.5109], ["O", 0.7318, 0.4772, 0.8331], ["O", 0.309, 0.5605, 0.654], ["Al", 0.1899, 0.8132, 0.5486], ["B", 0.1836, 0.7819, 0.766], ["O", 0.2927, 0.2451, 0.5132], ["O", 0.4375, 0.0562, 0.96], ["O", 0.1911, 0.6787, 0.5299], ["O", 0.8339, 0.8969, 0.5373], ["B", 0.1522, 0.6188, 0.895], ["B", 0.6563, 0.5138, 0.5252], ["Al", 0.8317, 0.2525, 0.7576], ["B", 0.3611, 0.9286, 0.508], ["O", 0.2295, 0.961, 0.8668], ["B", 0.742, 0.6551, 0.7289], ["O", 0.3905, 0.9289, 0.7566], ["O", 0.3723, 0.3705, 0.8236], ["O", 0.5889, 0.4321, 0.7205], ["B", 0.3737, 0.4732, 0.8417], ["O", 0.5687, 0.4955, 0.548], ["B", 0.373, 0.2991, 0.4922], ["O", 0.6339, 0.6591, 0.7302], ["O", 0.9141, 0.4693, 0.8846], ["O", 0.1959, 0.6755, 0.7731], ["O", 0.6516, 0.1209, 0.9834], ["O", 0.4011, 0.4746, 0.88], ["B", 0.4723, 0.2194, 0.6411], ["Al", 0.9931, 0.3556, 0.6992], ["O", 0.8445, 0.703, 0.8696], ["Al", 0.3854, 0.242, 0.7191], ["O", 0.9428, 0.0465, 0.7021], ["O", 0.7514, 0.662, 0.5552], ["Al", 0.9314, 0.8063, 0.511], ["O", 0.0529, 0.033, 0.8284], ["O", 0.0713, 0.8591, 0.515], ["O", 0.0232, 0.9376, 0.9069], ["O", 0.7704, 0.0536, 0.5013], ["O", 0.9289, 0.5061, 0.5327], ["Al", 0.1815, 0.9688, 0.8204], ["O", 0.4828, 0.2935, 0.7543], ["O", 0.8049, 0.63, 0.6939], ["O", 0.4867, 0.6218, 0.9383], ["O", 0.8192, 0.7091, 0.493]]}, "definitions": "The barrier for holes is the channel's valence edge less the insulator's, and that for electrons is the insulator's conduction edge less the channel's. By our own rule, the glass's valence edge passes over one filled level for every 20 anions, which in oxides usually puts it 0.2 to 0.7 eV under the highest, and with nitrogen can put it further. Its conduction edge passes over up to as many empty levels that are spread over fewer than ten atoms.", "run_times": ["r²SCAN and HSE06 on the channel's crystal in our DFT code (8 atoms): 52 s on 16 vCPUs (AMD EPYC).", "melt, quench and vibrations of the glass with PET-MAD, 6 runs (130 atoms): 977 to 2,703 s each on 4 vCPUs (AMD EPYC, Intel Xeon).", "r²SCAN relaxation of the glass in our DFT code, 6 runs (130 atoms): 220 to 573 s each on 16 vCPUs (AMD EPYC, Intel Xeon).", "levels of the glass in our DFT code, once with HSE06 and twice with dielectric-dependent PBE0, 6 runs (130 atoms): 246 to 554 s each on 16 vCPUs (AMD EPYC, Intel Xeon).", "melt and quench of the insulator on the channel with PET-MAD, 10 runs (290 atoms): 828 to 1,614 s each on 16 vCPUs (AMD EPYC, Intel Xeon).", "r²SCAN relaxation of the stack in our DFT code, 10 runs (290 atoms): 211 to 567 s each on 16 vCPUs (AMD EPYC, Intel Xeon)."]}